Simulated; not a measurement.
{"formula": "ZnS2O6F2", "space_group": "P-3", "property": "phonon spectrum", "method": {"name": "harmonic phonons by finite displacements in r²SCAN+rVV10", "program": "The DFT code for the forces and phonopy 4.13 for the interpolation, with our own scripts for the force constants and sums", "known_error": "In our tests of r²SCAN on insulators without moments, the highest optical frequency at Γ, without any longitudinal shift, was typically 1.3% from the measured one (91 crystals) and the entropy at 298 K 1.2% (62), with nine in ten within about 6 and 4%, but one soft polar mode was 30% too low."}, "notes": ["The force constants are from frozen waves at 4 distinct wavevectors, on a superlattice that is at least 9 Å across.", "The LO–TO splitting is from Born charges and ε∞ found by perturbation theory with r²SCAN.", "The optical frequencies at Γ are without the shift of the longitudinal modes.", "The sums over the modes are given whether or not the crystal survives to each temperature, and leave out anharmonicity and thermal expansion.", "An instability between the calculated wavevectors could be missed, as could a weak one to a uniform strain.", "The Debye temperature is that of a Debye spectrum with the same mean frequency, and can lie far from the usual one, which rests on the sound waves.", "The dispersion's lines are in the reciprocal axes of the conventional cell, and run from Γ up to the wave that doubles the primitive cell. A point with * is interpolated, which is least sure for the lowest branches, and can make a real mode imaginary. At ζ = 0 the longitudinal modes have their shift for that direction. On a superlattice under 10 Å across, a low mode with * can be off by half or more, as one was in our test of HfVGe.", "The remaining notes are on the crystal's structure and ground state.", "The gap in r²SCAN+rVV10 is typically 20 to 30% too narrow, by our tests."], "caution": "Some of these results are doubtful; see the notes after them.", "values": {"has_imaginary_modes": false, "highest_frequency_cm-1": 1342, "optical_frequencies_at_gamma_cm-1": [105, 105, 112, 112, 151, 151, 159, 161, 191, 191, 269, 275, 412, 412, 422, 422, 544, 555, 595, 595, 602, 602, 799, 843, 1086, 1117, 1232, 1232, 1245, 1245], "highest_longitudinal_frequency_at_gamma_cm-1": 1342, "frequencies_at_zone_boundary_cm-1": {"A": [40, 40, 53, 95, 95, 122, 122, 135, 135, 157, 170, 199, 199, 263, 294, 414, 414, 420, 420, 557, 558, 595, 595, 602, 602, 843, 861, 1114, 1127, 1232, 1232, 1245, 1245], "L": [61, 73, 102, 115, 118, 123, 123, 148, 157, 159, 182, 199, 207, 224, 277, 411, 419, 425, 427, 548, 550, 596, 603, 603, 605, 815, 819, 1090, 1090, 1236, 1262, 1274, 1329], "M": [62, 81, 91, 105, 120, 120, 128, 152, 157, 160, 185, 200, 209, 218, 282, 407, 416, 427, 430, 547, 551, 596, 603, 605, 607, 807, 822, 1084, 1096, 1234, 1263, 1272, 1339]}, "dispersion_cm-1": {"(ζ, 0, 0)": {"ζ = 0": [0, 0, 0, 105, 105, 112, 119, 151, 151, 159, 161, 191, 235, 269, 275, 412, 417, 422, 422, 544, 555, 595, 595, 602, 615, 799, 843, 1086, 1117, 1232, 1232, 1245, 1342], "ζ = 1/4*": [32, 47, 77, 107, 112, 126, 129, 138, 152, 161, 168, 200, 216, 255, 276, 409, 415, 426, 426, 544, 553, 593, 600, 604, 614, 801, 834, 1083, 1106, 1232, 1251, 1257, 1341], "ζ = 1/2": [62, 81, 91, 105, 120, 120, 128, 152, 157, 160, 185, 200, 209, 218, 282, 407, 416, 427, 430, 547, 551, 596, 603, 605, 607, 807, 822, 1084, 1096, 1234, 1263, 1272, 1339]}, "(ζ, ζ, 0)": {"ζ = 0": [0, 0, 0, 105, 105, 112, 119, 151, 151, 159, 161, 191, 235, 269, 275, 412, 417, 422, 422, 544, 555, 595, 595, 602, 615, 799, 843, 1086, 1117, 1232, 1232, 1245, 1342], "ζ = 1/3*": [57, 103, 103, 109, 109, 130, 142, 142, 150, 169, 169, 196, 200, 254, 254, 410, 419, 419, 432, 549, 549, 598, 604, 604, 604, 814, 814, 1089, 1089, 1256, 1263, 1263, 1332], "ζ = 1/2": [62, 81, 91, 105, 120, 120, 128, 152, 157, 160, 185, 200, 209, 218, 282, 407, 416, 427, 430, 547, 551, 596, 603, 605, 607, 807, 822, 1084, 1096, 1234, 1263, 1272, 1339]}, "(0, 0, ζ)": {"ζ = 0": [0, 0, 0, 105, 105, 112, 112, 151, 151, 161, 170, 191, 191, 269, 291, 412, 412, 422, 422, 555, 561, 595, 595, 602, 602, 843, 860, 1117, 1125, 1232, 1232, 1245, 1245], "ζ = 1/4*": [27, 27, 36, 100, 100, 117, 117, 144, 144, 159, 170, 195, 195, 266, 293, 413, 413, 421, 421, 556, 560, 595, 595, 602, 602, 843, 860, 1116, 1126, 1232, 1232, 1245, 1245], "ζ = 1/2": [40, 40, 53, 95, 95, 122, 122, 135, 135, 157, 170, 199, 199, 263, 294, 414, 414, 420, 420, 557, 558, 595, 595, 602, 602, 843, 861, 1114, 1127, 1232, 1232, 1245, 1245]}}, "density_of_states": {"bin_width_cm-1": 100, "percent_of_modes": [9, 27, 10, 0, 12, 10, 8, 0, 6, 0, 5, 1, 9, 3]}, "mean_frequency_cm-1": 495, "mean_frequency_by_element_cm-1": {"Zn": 167, "S": 693, "O": 528, "F": 362}, "debye_temperature_of_the_mean_frequency_K": 949, "widest_gap_cm-1": 222, "branch_groups": [{"branches": 15, "range_cm-1": [0, 294], "kinetic_energy_percent": {"O": 46, "F": 21, "Zn": 20, "S": 13}}, {"branches": 4, "range_cm-1": [407, 433], "kinetic_energy_percent": {"O": 73, "F": 24}}, {"branches": 2, "range_cm-1": [542, 561], "kinetic_energy_percent": {"O": 59, "F": 26, "S": 15}}, {"branches": 4, "range_cm-1": [592, 615], "kinetic_energy_percent": {"O": 69, "S": 22}}, {"branches": 2, "range_cm-1": [799, 861], "kinetic_energy_percent": {"F": 51, "S": 39, "O": 10}}, {"branches": 2, "range_cm-1": [1083, 1127], "kinetic_energy_percent": {"O": 87, "S": 13}}, {"branches": 4, "range_cm-1": [1231, 1342], "kinetic_energy_percent": {"O": 55, "S": 44}}], "zero_point_energy_meV_per_atom": 92.0, "vibrational_free_energy_meV_per_atom": {"50 K": 92, "100 K": 90, "200 K": 79, "298 K": 63, "600 K": -20, "1000 K": -180}, "vibrational_entropy_J_per_K_mol_atoms": {"50 K": 1.9, "100 K": 6.0, "200 K": 13.3, "298 K": 19.2, "600 K": 32.5, "1000 K": 44.0}, "isochoric_heat_capacity_J_per_K_mol_atoms": {"50 K": 3.8, "100 K": 8.1, "200 K": 13.1, "298 K": 16.3, "600 K": 21.3, "1000 K": 23.4}, "isochoric_specific_heat_at_298_K_J_per_g_K": 0.682, "mean_on_site_force_constant_N_per_m": {"Zn": 142, "S": 1311, "O": 411, "F": 227}, "rms_displacement_along_one_axis_at_298_K_Å": {"Zn": 0.121, "S": 0.113, "O": 0.136, "F": 0.154}, "rms_displacement_along_one_axis_at_0_K_Å": {"Zn": 0.047, "S": 0.046, "O": 0.065, "F": 0.07}, "rms_displacement_by_axis_at_298_K_Å": {"Zn": {"c": 0.141, "perpendicular to c": 0.109}, "S": {"c": 0.123, "perpendicular to c": 0.108}, "O": {"c": 0.16, "perpendicular to c": 0.123}, "F": {"c": 0.126, "perpendicular to c": 0.167}}}, "structure": {"cell": {"a": 4.936, "c": 6.68}, "sites": [["Zn", "1a", 0, 0, 0], ["S", "2d", "1/3", "2/3", 0.2323], ["O", "6g", 0.0656, 0.3668, 0.1819], ["F", "2d", "1/3", "2/3", 0.4653]], "relaxed_in": "r²SCAN+rVV10", "starting_structure": "a calculated one from the Alexandria database"}, "ground_state": {"method": "r²SCAN+rVV10", "program": "dft", "energy_above_hull_meV_per_atom": 0, "magnetic_order": "none"}, "notes_on_the_results": {"notes": ["The zone's boundary is listed only where a wave doubles the cell. The softest mode there has 43% of its kinetic energy on O, 26% on Zn and 25% on S, and moves the atoms mostly perpendicular to c.", "The displacements are rough, since they rest on long waves that slide layers, chains or molecules past one another."]}, "run_times": {"this_property": ["r²SCAN+rVV10 single point, 13 runs (11 atoms, 96 k-points): 8 to 16 s each on 4 vCPUs (AMD EPYC), summing to 2.9 min.", "r²SCAN+rVV10 single point, 42 runs (22 atoms, 48 k-points): 8 to 13 s each on 16 vCPUs (AMD EPYC), summing to 6.9 min.", "r²SCAN DFPT permittivity and Born charges with their ground state (11 atoms, 81 k-points, further k-points of its own for the field's response): 7 s on 16 vCPUs (AMD EPYC).", "phonopy, phonon spectrum and thermal properties from given force constants (11 atoms): 13 s on 4 vCPUs (Intel Xeon).", "phonopy, phonon density of states from given force constants (11 atoms): 8 s on 4 vCPUs (Intel Xeon).", "phonopy, phonon dispersion from given force constants (11 atoms): 1 s on 4 vCPUs (Intel Xeon).", "Together these used 2.1 vCPU-hours."]}}